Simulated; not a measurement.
{"formula": "Co2ZnC", "space_group": "R3m", "property": "relaxed structure and formation energy", "method": {"name": "r²SCAN", "program": "dft", "known_error": "On alloys and other crystals with few anions or none in our tests, it missed measured formation enthalpies by 0.05 eV per atom and volumes by 1.5% on average. Its competing phases and elements may have used any of our builds. Put on one zero, their energies agreed within 0.13 meV per atom in nine of ten, but about one magnetic run in fifty ended in another state."}, "notes": ["A learned potential took the relaxation's first steps, and DFT finished it. No distortion of lower symmetry was looked for, except any that an order of spins or orbitals brings, so the crystal may be unstable against one.", "The hull is built from a list of measured and predicted phases of these elements, in the same method. Most of those were relaxed by a learned potential and then loosely by DFT, which in a few left the potential's cell as it was.", "In our tests the cohesive energies of 22 transition metals missed by 0.4 eV per atom on average, and a compound carries its elements' errors in proportion.", "The states at the Fermi level are averaged over about 0.1 eV.", "A label such as Co1 counts that element's sites, in the structure's order.", "Our list of phases has no other structure of this formula, so none was compared.", "r²SCAN puts the magnetic metals Cr, Fe and Co too low in energy beside many of their compounds, so one that has been made can seem unstable, most of all where that element is among its competing phases. In our tests, the formation energies of CoSb, Co₂P, Zr₂Co, HfCo₂, FeGe, FeSi and Cr₃Si lay about 0.1 to 0.2 eV per atom above measured ones, but those of Pt's alloys with Cr or Fe (CrPt₃, FePt, FePt₃ and Fe₃Pt) lay about as far below.", "This is the lowest state found from eight collinear starts."], "values": {"formation_energy_eV_per_atom": 0.166, "energy_above_hull_meV_per_atom": 195, "cohesive_energy_eV_per_atom": 4.47, "band_gap_eV": 0.0, "states_at_fermi_level_per_eV_per_atom": 0.49, "unenhanced_sommerfeld_coefficient_mJ_per_K2_per_mol_of_atoms": 1.15, "density_g_per_cm3": 7.99, "volume_Å3_per_atom": 10.14, "magnetic_order": "none", "dimensions_of_bonding": 3, "is_polar": true, "nearest_neighbours_Å": {"Co–C": 1.88, "Co–Zn": 2.58}, "neighbours": {"Co1": "3 C at 1.88 Å, 9 Co (3 at 2.53 and 6 at 2.80 Å) and 3 Zn at 2.59 Å", "Co2": "3 C at 1.89 Å, 9 Co (3 at 2.53 and 6 at 2.80 Å) and 3 Zn at 2.58 Å", "Zn": "6 Co (3 at 2.58 and 3 at 2.59 Å) and 6 Zn at 2.80 Å", "C": "6 Co (3 at 1.88 and 3 at 1.89 Å) [CCo₆ octahedron, angles 84 to 96°]"}, "lowest_mixture_of_other_formulas": [{"formula": "Co2Zn3", "space_group": "P4_132", "share_of_atoms": 0.417, "formation_energy_eV_per_atom": -0.069, "structure_is_from": "our own calculations"}, {"formula": "Co", "share_of_atoms": 0.333}, {"formula": "C", "share_of_atoms": 0.25}], "energy_above_that_mixture_meV_per_atom": 195}, "structure": {"cell": {"a": 2.802, "c": 17.902}, "sites": [["Co", "3a", 0, 0, 0], ["Co", "3a", 0, 0, 0.2249], ["Zn", "3a", 0, 0, 0.4462], ["C", "3a", 0, 0, 0.6129]], "relaxed_in": "r²SCAN", "before_relaxation": {"source": "a calculated one from the Alexandria database", "space_group": "R3m", "cell": {"a": 2.833, "c": 18.142}, "sites": [["Co", "3a", 0, 0, 0], ["Co", "3a", 0, 0, 0.2254], ["Zn", "3a", 0, 0, 0.4464], ["C", "3a", 0, 0, 0.6131]]}}, "notes_on_the_results": {"notes": ["Through its 3 C, each Co shares edges with 3 Co, and corners with 9 Co (Co–C–Co 96 to 180°). That count leaves out Zn.", "The formation energy is relative to ferromagnetic fcc Co (lower in r²SCAN than its usual form), hcp Zn and graphite."]}, "run_times": {"relaxation_and_ground_state": ["The learned potential PET-OMat, first guess at the structure, which DFT may not use (4 atoms): 8 s on 4 vCPUs (Intel Xeon).", "r²SCAN single point, 11 runs: from 7 s (4 atoms, 256 k-points, spin-polarised) to 22 s (8 atoms, 675 k-points, spin-polarised, light settings) on 4 vCPUs (AMD EPYC), summing to 2.3 min.", "r²SCAN single point, 4 runs (8 atoms, spin-polarised): from 10 s (686 k-points, light settings) to 56 s (3,136 k-points) on 16 vCPUs (AMD EPYC), summing to 1.7 min.", "r²SCAN relaxation (4 atoms, 968 k-points, 6 steps): 11 s on 4 vCPUs (AMD EPYC).", "r²SCAN relaxation, 3 runs (6 steps): from 15 s (4 atoms, 5,776 k-points) to 1.9 min (8 atoms, 3,136 k-points, spin-polarised) on 16 vCPUs (AMD EPYC), summing to 2.4 min.", "r²SCAN single point with band energies (4 atoms, 1,323 k-points, bands at 540 k-points): 17 s on 4 vCPUs (AMD EPYC).", "Together these used 77 vCPU-minutes."]}}